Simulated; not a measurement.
{"material": "amorphous Al₇₄Hf₂₆ oxide", "nominal_atomic_percent": {"Al": 28.14, "Hf": 9.89, "O": 61.98}, "how_its_cells_were_made": "The learned potential PET-MAD-S 1.6 cooled 6 melts of about 100 atoms (starting temperature 3600 to 4300 K) at 80 to 96 K/ps, with its pressure corrected to DFT's, to 45% of their starting temperature, and then to 300 K in a few ps. VASP, in r²SCAN+rVV10 without spin, then relaxed each glass's atoms and volume at 0 K. Springs kept the hot anions from pairing. So fast a quench leaves more disorder than a real glass has, and the composition may really crystallise or unmix.", "cells": 6, "density": {"method": "The volume that VASP's r²SCAN+rVV10 gave after the learned potential's quench.", "known_error": "It was 4% from the measured density (root mean square) in 45 oxide glasses and dense films.", "g_per_cm3": 5.21}, "thermal_conductivity": {"method": "Calculated by the harmonic theory of Allen and Feldman, in r²SCAN+rVV10 without spin, by our plane-wave PAW DFT code. That relaxed each cell's atoms again at its volume, to 0.003 eV/Å, and found its force constants by perturbation theory, at 500 eV and Γ. They were interpolated to 4×4×4 wavevectors, with the long-ranged forces of the Born charges. A mode's diffusivity sums its couplings to the others by the heat flux, and we gave that sum's delta function a Gaussian's standard deviation of 1.4 to 1.5 meV, which is four spacings of the lower half of the modes. The modes have Bose–Einstein statistics, and the structure is frozen at every temperature. Anharmonicity, the long free paths of sound waves, any electrons' heat and a film's interfaces are left out.", "known_error": "It usually reads low, and it failed its check on films. For about 55 bulk oxide glasses at room temperature, it gave a median 0.8 of the measured value, and 0.65 to 1.1 for eight in ten. About a quarter of those were measured as diffusivities, which we multiplied by our own heat capacities. For 19 oxide and nitride films the median was 0.8 too, but that range was 0.5 to 1.6, and it predicted the changes between one laboratory's films no better than assuming none. In–Zn and In–Ga–Zn oxides read 0.45 to 0.75, and no oxide of Hf or Zr could be checked. Other temperatures are nearly unchecked, and the cold values can be much lower still, as Si₃N₄'s was at 100 K.", "numerical_tests": "In tests on three to fourteen oxide cells each, other k-points, a higher cutoff or HSE06 moved the value at 300 K by under 2%. Twice the atoms moved Al₂O₃'s by 2%, and SiO₂'s by −1 ± 8%. VASP's force constants, with our own sum, agreed within 3% in two cells.", "at_300_k_w_per_m_k": 1.09, "its_standard_error_over_the_cells": 0.02, "by_cell_at_300_k_w_per_m_k": {"1": 1.07, "2": 1.05, "3": 1.03, "4": 1.11, "5": 1.13, "6": 1.14}, "thermal_diffusivity_at_300_k_mm2_per_s": 0.435, "by_temperature_w_per_m_k": {"100 K": 0.411, "150 K": 0.646, "200 K": 0.835, "250 K": 0.979, "300 K": 1.09, "400 K": 1.23, "500 K": 1.31, "600 K": 1.36}}, "minimum_thermal_conductivity": {"method": "Cahill and Pohl's formula, for comparison, with the speeds of sound from Voigt's averages of VASP's r²SCAN+rVV10 elastic constants. For those a learned potential proposed how the ions follow a strain.", "known_error": "For about 75 oxides and nitrides, the value at 300 K was a median 1.0 times the measured one, and 0.7 to 1.6 for eight in ten. Such cells' Young's moduli average about a fifth under the measured ones, so the speeds are probably a tenth low.", "longitudinal_and_transverse_speeds_km_per_s": [6.33, 3.38], "at_300_k_w_per_m_k": 1.2, "at_high_temperature_w_per_m_k": 1.5}, "thermodynamics": {"method": "Our harmonic sums over the same r²SCAN+rVV10 modes of our DFT code, at constant volume.", "known_error": "They weren't checked against measurements. They leave out anharmonicity, expansion, the glass transition and the configurational entropy.", "heat_capacity_j_per_g_k": {"100 K": 0.156, "150 K": 0.259, "200 K": 0.349, "250 K": 0.422, "300 K": 0.479, "400 K": 0.556, "500 K": 0.603, "600 K": 0.631}, "vibrational_entropy_at_300_k_j_per_k_and_mole_of_atoms": 15.2, "zero_point_energy_mev_per_atom": 84.3}, "vibrations": {"method": "Our sums over the same harmonic r²SCAN+rVV10 modes and Allen–Feldman diffusivities of our DFT code, with the cells pooled. A participation ratio is 1 where all atoms share a mode's energy equally.", "known_error": "They weren't checked against measurements. In four cells of various glasses, VASP's wavenumbers agreed within about 5 cm⁻¹ (root mean square). So small a cell describes the lowest band poorly, and overstates a localised mode's participation ratio.", "columns": ["per cent of the modes", "their mean diffusivity in mm²/s", "per cent of the conductivity at 300 K", "their mean participation ratio at Γ", "per cent of the infrared intensity at Γ, by the Born charges of every cell"], "by_wavenumber_per_cm": {"0 to 100": [4.9, 0.699, 11.4, 0.14, 0.6], "100 to 200": [12.5, 0.442, 17.9, 0.31, 3.0], "200 to 300": [14.1, 0.484, 20.6, 0.47, 7.7], "300 to 400": [14.1, 0.461, 17.6, 0.45, 11.3], "400 to 500": [13.2, 0.426, 13.2, 0.44, 15.2], "500 to 600": [12.3, 0.365, 8.9, 0.4, 19.1], "600 to 700": [10.3, 0.3, 5.0, 0.34, 18.7], "700 to 800": [9.0, 0.281, 3.3, 0.28, 13.7], "800 to 900": [6.8, 0.249, 1.7, 0.2, 7.1], "900 to 1000": [2.9, 0.189, 0.4, 0.08, 3.4], "1000 to 1100": [0.1, 0.076, 0.0, 0.02, 0.2]}}, "dielectric_response": {"method": "Perturbation theory in r²SCAN+rVV10 by our DFT code, on a shifted 2×2×2 mesh, with the ions' part from the harmonic modes at Γ. One soft mode can dominate that part in a cell, so these are medians over every cell.", "known_error": "These weren't themselves checked against measurements. In 356 oxide cells both constants were a median 2% above those of a method in VASP, whose static constant erred by about 25% against measured oxides. That one was 1.6 to 1.8 times too high for five of nine films with much La or Zr, and only 0.4 to 0.6 of the four highest measured constants, those of Nb₂O₅, SrTa₂O₆, LaLuO₃ and a bismuth borate.", "electronic_dielectric_constant": 3.3, "static_dielectric_constant": 11.4, "mean_born_charges_e": {"Al": 2.87, "Hf": 4.59, "O": -2.04}}, "run_times": ["r²SCAN+rVV10 relaxation, perturbation theory with a field and Allen–Feldman sums in our DFT code, 6 runs (97 to 100 atoms): 379 to 495 s each on 16 vCPUs (AMD EPYC)."]}